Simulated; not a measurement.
{"material": "amorphous SiO₂/largely crystalline HfO₂ with an oxide layer of 75% Zr and 25% Pm", "family": "dipole layers between amorphous silica and largely crystalline hafnia", "design": {"dopant": "Zr", "codopant": "Pm", "share": 25}, "added_cations_1e14_per_cm2": {"Pm": 1.81, "Zr": 5.44}, "method": "Learned potentials made this structure. NEP89 quenched the two films, and PET-MAD relaxed them, and then, with every mass set to 25 u, melted the middle of the stack at 5000 K, held it at 3200 K for 4.5 ps, cooled it to 1400 K in 9 ps and then to 100 K, and relaxed it. r²SCAN in our DFT code at 500 eV (PAW, Γ point, dipole correction) then relaxed it for up to 12 steps, towards 0.12 eV/Å. Atoms tagged 0 stayed where the potentials put them, and those tagged 2 moved as one body. The undoped stacks' and crystalline oxides' values were calculated beforehand in our DFT code, with the same PAW files. A threshold shift is the vacuum step of a blank, which is the same stack with a layer of HfO₂, less this stack's. The learned potential is poor for open 4f shells, so it melted La in place of Pm, and only the DFT relaxation tells the two apart. There Pm is trivalent, with its 4f electrons held in the core, so their levels are left out of the gap.", "check_against_measurements": "This method missed its check: for six elements, differences between mean shifts were 0.32 V off, where 0.25 was allowed and predicting no change gives 0.44. That supports a large change's direction, and not its size. The other quantities are unchecked. No measured shift was compared for Pm. No measured shift was compared for Zr.", "limits": "There is no silicon channel, gate metal or fixed charge, and the layer was put at the interface by hand. The potentials have no explicit long-range electrostatics. PET-MAD's energies favour large dipoles more than r²SCAN's do, so it probably exaggerates differences between layers. The slab's free faces can set its gap. The melt's height is fixed by an assumed volume for each oxide, which the added thickness mostly repeats.", "note": "This is one small glass. Its step scatters from glass to glass by 0.6 to 1.2 V, depending on the layer, so only the mean of many is a prediction. A state's shares are as our DFT code divides it among the atoms, and another division would give other shares.", "caution": "Some of these results are doubtful; see the notes after them.", "zero_of_the_shifts": "The blank only adds HfO₂ to HfO₂, which should shift nothing, yet its vacuum step lies 0.26 ± 0.05 V from that of the stack with no layer, for an unknown cause. So the zero of these shifts is unsure by about that much, and those from the blank were mostly more negative than the measured ones. This layer's mean shift is negative from the blank and positive from the stack with no layer, so the calculation doesn't show which way it moves a threshold.", "threshold_shift_of_all_cells_V": {"mean": -0.224, "standard_error": 0.069, "cells": 126, "mean_from_the_stack_with_no_layer": 0.037}, "r2SCAN": {"vacuum_step_hafnia_less_silica_eV": -1.732, "slab_gap_eV": 4.07, "highest_filled_state_shares": {"O": 0.96, "Si": 0.02, "Hf": 0.0, "Zr": 0.02, "Pm": 0.0}, "lowest_empty_state_shares": {"O": 0.4, "Si": 0.0, "Hf": 0.6, "Zr": 0.0, "Pm": 0.0}, "threshold_shift_V": -0.129, "largest_force_left_eV_per_angstrom": 0.058, "dopants": {"Pm": {"effective_coordination_number": 6.49, "oxygen_bond_angstrom": 2.452, "share_of_its_oxygens_on_Si": 0.5, "share_of_its_oxygens_on_Hf": 0.43}, "Zr": {"effective_coordination_number": 4.79, "oxygen_bond_angstrom": 2.059, "share_of_its_oxygens_on_Si": 0.52, "share_of_its_oxygens_on_Hf": 0.41}}, "Si_O_Si_bridges": 40, "oxygens_on_one_Si": 16, "O_O_bonds": 0}, "structure_from_the_learned_potentials": {"cell_angstrom": [10.5, 10.5, 29.0], "elements": "O O O O Si O Si O O O O O Si O O Si Si Si O Si Si O O O Si O Si O O Si O O O Si O O O O O Si Si O O Si O O O O O Si Si O O O O O O Si Si O Si O O O Si Si O O Si O O Si O Hf Hf O O O O O O O O O O O O Hf O O Hf Hf O O O Hf Hf O O Hf O Hf Hf O Hf Hf Hf Hf O O Hf O Hf O O O O O O O O O O Hf O O O O Hf Hf Hf Hf O O O O Hf O Hf O O Hf O O O Zr Zr O O O O Pm Pm O O O O O O Zr O Zr O Zr O Zr O", "tags": "01001111001000010100011011110001001000001110110010001011111100011010110121211222221112211222122211121112112111222212111121112122211212222221211111111111111111111111111", "positions_angstrom": [[7.958, 3.794, 7.532], [6.206, 8.454, 9.879], [5.118, 6.359, 5.232], [9.864, 5.05, 5.982], [2.893, 9.689, 9.448], [0.845, 2.893, 9.694], [4.61, 1.392, 12.379], [7.705, 9.207, 11.843], [9.252, 0.925, 7.684], [0.346, 1.408, 5.551], [0.672, 1.611, 11.936], [6.62, 9.999, 7.546], [1.799, 3.466, 8.495], [5.679, 4.941, 7.321], [5.818, 0.955, 5.373], [9.847, 5.643, 16.578], [1.825, 1.175, 6.228], [7.184, 7.843, 11.016], [1.164, 7.209, 6.439], [4.845, 2.131, 5.924], [5.746, 4.946, 5.688], [5.934, 3.757, 9.583], [5.346, 2.244, 13.552], [1.703, 10.051, 6.234], [0.849, 1.395, 10.358], [1.348, 2.185, 14.824], [6.35, 6.027, 13.511], [4.005, 4.603, 11.478], [5.318, 7.782, 7.562], [0.31, 5.913, 7.013], [3.46, 8.271, 5.887], [1.063, 9.289, 12.349], [8.858, 8.914, 8.713], [5.643, 9.071, 8.495], [2.917, 8.65, 10.677], [2.117, 8.838, 8.312], [7.311, 4.863, 5.224], [4.976, 3.59, 5.172], [1.847, 2.175, 7.516], [2.095, 8.552, 6.714], [9.573, 7.552, 9.337], [8.269, 5.276, 16.824], [7.592, 0.494, 9.877], [9.296, 1.217, 6.054], [6.968, 4.558, 13.37], [3.286, 3.752, 9.091], [4.357, 10.012, 8.813], [9.771, 6.56, 8.039], [8.391, 7.01, 10.34], [6.4, 3.652, 8.005], [5.002, 7.804, 5.962], [8.697, 2.614, 5.478], [0.4, 7.717, 10.265], [8.28, 0.032, 5.505], [2.047, 6.813, 12.273], [7.874, 1.328, 12.452], [1.145, 4.359, 13.338], [8.92, 0.034, 8.991], [7.236, 0.258, 11.44], [3.185, 4.417, 15.026], [6.719, 10.214, 5.909], [3.318, 1.574, 5.65], [5.481, 2.404, 7.434], [10.154, 0.386, 9.948], [1.557, 8.087, 11.416], [8.514, 4.124, 6.036], [2.196, 0.582, 9.889], [6.064, 8.851, 5.284], [4.418, 3.609, 10.265], [2.666, 4.116, 19.964], [1.253, 4.799, 7.746], [0.446, 3.523, 14.531], [6.383, 2.385, 22.004], [9.405, 9.308, 19.476], [7.848, 2.382, 23.397], [2.361, 0.746, 19.794], [10.401, 4.214, 20.171], [1.13, 5.885, 22.008], [1.13, 9.389, 22.004], [1.133, 2.388, 22.014], [9.106, 9.398, 21.806], [3.894, 7.639, 23.763], [10.122, 0.714, 20.087], [10.476, 2.645, 18.212], [3.785, 9.161, 18.672], [6.7, 4.13, 23.826], [3.857, 9.399, 21.808], [9.094, 2.62, 19.652], [4.4, 2.141, 10.962], [3.892, 4.137, 23.774], [5.27, 7.633, 22.298], [7.853, 5.882, 23.396], [5.695, 5.85, 18.042], [1.455, 7.638, 23.816], [9.108, 2.386, 21.815], [5.264, 0.635, 22.296], [7.61, 0.373, 17.185], [7.122, 6.922, 14.649], [3.082, 5.392, 17.753], [0.014, 0.638, 22.299], [7.898, 4.357, 19.548], [9.146, 5.959, 19.667], [5.689, 9.511, 19.468], [6.706, 7.633, 23.822], [4.079, 5.889, 19.59], [1.082, 0.9, 18.234], [7.853, 9.387, 23.393], [3.762, 2.322, 19.625], [5.083, 0.716, 20.242], [9.848, 7.175, 16.072], [2.602, 5.885, 23.393], [6.38, 9.384, 22.008], [2.601, 2.386, 23.402], [9.14, 4.137, 23.77], [5.76, 10.088, 17.553], [1.448, 0.635, 23.825], [0.148, 9.965, 14.78], [4.559, 10.246, 15.12], [8.24, 7.513, 18.657], [7.252, 1.19, 15.384], [9.14, 0.634, 23.771], [10.238, 7.619, 20.283], [2.523, 7.112, 19.932], [6.334, 3.834, 18.159], [6.697, 0.635, 23.822], [5.182, 4.068, 20.022], [3.89, 0.638, 23.77], [1.452, 4.139, 23.828], [0.018, 7.638, 22.294], [1.44, 4.211, 18.458], [2.391, 9.016, 20.025], [0.016, 4.134, 22.302], [5.29, 7.603, 20.197], [9.107, 5.888, 21.81], [9.144, 7.639, 23.764], [3.86, 5.883, 21.81], [2.601, 9.39, 23.392], [3.857, 2.39, 21.816], [5.265, 4.131, 22.301], [2.3, 7.974, 16.027], [6.381, 5.881, 22.011], [4.364, 5.614, 16.137], [7.607, 10.13, 19.297], [9.633, 10.342, 17.546], [0.327, 4.532, 15.902], [3.812, 9.179, 16.596], [1.277, 0.479, 13.405], [7.722, 2.202, 18.199], [5.175, 7.592, 16.269], [0.91, 9.244, 18.68], [4.966, 2.379, 18.028], [6.492, 9.389, 14.294], [3.838, 2.189, 15.657], [7.695, 9.007, 16.216], [5.654, 0.156, 11.945], [9.392, 3.105, 14.274], [6.44, 6.963, 12.143], [2.432, 2.516, 17.877], [4.76, 6.065, 13.961], [0.533, 8.893, 16.281], [2.133, 0.049, 16.725], [7.483, 2.669, 13.913], [5.628, 4.072, 16.187], [7.233, 7.12, 16.76], [10.499, 5.704, 18.11], [2.925, 5.232, 13.039], [3.239, 0.861, 13.043]]}, "structure_after_r2SCAN": {"cell_angstrom": [10.5, 10.5, 29.0], "elements": "O O O O Si O Si O O O O O Si O O Si Si Si O Si Si O O O Si O Si O O Si O O O Si O O O O O Si Si O O Si O O O O O Si Si O O O O O O Si Si O Si O O O Si Si O O Si O O Si O Hf Hf O O O O O O O O O O O O Hf O O Hf Hf O O O Hf Hf O O Hf O Hf Hf O Hf Hf Hf Hf O O Hf O Hf O O O O O O O O O O Hf O O O O Hf Hf Hf Hf O O O O Hf O Hf O O Hf O O O Zr Zr O O O O Pm Pm O O O O O O Zr O Zr O Zr O Zr O", "tags": "01001111001000010100011011110001001000001110110010001011111100011010110121211222221112211222122211121112112111222212111121112122211212222221211111111111111111111111111", "positions_angstrom": [[7.958, 3.794, 7.532], [6.243, 8.481, 9.848], [5.118, 6.359, 5.232], [9.864, 5.05, 5.982], [2.91, 9.661, 9.452], [0.858, 2.87, 9.691], [4.714, 1.346, 12.327], [7.783, 9.185, 11.757], [9.252, 0.925, 7.684], [0.346, 1.408, 5.551], [0.722, 1.571, 11.934], [6.62, 9.999, 7.546], [1.799, 3.466, 8.495], [5.679, 4.941, 7.321], [5.818, 0.955, 5.373], [10.21, 5.517, 16.352], [1.825, 1.175, 6.228], [7.226, 7.835, 10.936], [1.164, 7.209, 6.439], [4.845, 2.131, 5.924], [5.746, 4.946, 5.688], [5.957, 3.73, 9.579], [5.484, 2.182, 13.491], [1.703, 10.051, 6.234], [0.882, 1.373, 10.352], [1.472, 2.026, 14.735], [6.529, 6.029, 13.321], [4.107, 4.641, 11.42], [5.318, 7.782, 7.562], [0.31, 5.913, 7.013], [3.46, 8.271, 5.887], [1.107, 9.223, 12.234], [8.858, 8.914, 8.713], [5.643, 9.071, 8.495], [2.979, 8.57, 10.634], [2.117, 8.838, 8.312], [7.311, 4.863, 5.224], [4.976, 3.59, 5.172], [1.847, 2.175, 7.516], [2.095, 8.552, 6.714], [9.604, 7.55, 9.321], [8.626, 5.213, 16.574], [7.659, 0.557, 9.857], [9.296, 1.217, 6.054], [7.153, 4.56, 13.141], [3.291, 3.742, 9.083], [4.357, 10.012, 8.813], [9.771, 6.56, 8.039], [8.436, 6.988, 10.31], [6.4, 3.652, 8.005], [5.002, 7.804, 5.962], [8.697, 2.614, 5.478], [0.457, 7.649, 10.212], [8.28, 0.032, 5.505], [2.098, 6.741, 12.253], [7.905, 1.157, 12.583], [1.38, 4.173, 13.192], [8.961, 0.031, 8.982], [7.303, 0.259, 11.395], [3.528, 4.152, 14.899], [6.719, 10.214, 5.909], [3.318, 1.574, 5.65], [5.481, 2.404, 7.434], [10.209, 0.346, 9.929], [1.618, 7.99, 11.357], [8.514, 4.124, 6.036], [2.233, 0.554, 9.912], [6.064, 8.851, 5.284], [4.441, 3.595, 10.234], [3.11, 3.911, 19.682], [1.253, 4.799, 7.746], [0.612, 3.366, 14.366], [6.854, 2.17, 21.717], [9.848, 9.127, 19.244], [8.318, 2.167, 23.11], [2.81, 0.56, 19.503], [10.844, 4.041, 19.894], [1.6, 5.67, 21.721], [1.601, 9.174, 21.717], [1.603, 2.173, 21.727], [9.576, 9.183, 21.52], [4.365, 7.424, 23.476], [10.609, 0.522, 19.828], [10.902, 2.465, 17.948], [4.238, 9.007, 18.403], [7.171, 3.916, 23.539], [4.328, 9.184, 21.521], [9.552, 2.442, 19.398], [4.373, 2.148, 10.97], [4.363, 3.922, 23.487], [5.741, 7.418, 22.011], [8.323, 5.667, 23.109], [6.037, 5.509, 17.783], [1.926, 7.423, 23.529], [9.579, 2.171, 21.528], [5.735, 0.42, 22.009], [8.064, 0.177, 17.015], [7.404, 6.944, 14.356], [3.455, 5.234, 17.497], [0.485, 0.423, 22.012], [8.345, 4.167, 19.264], [9.536, 5.8, 19.392], [6.149, 9.269, 19.223], [7.176, 7.418, 23.535], [4.503, 5.644, 19.316], [1.516, 0.733, 17.96], [8.323, 9.172, 23.106], [4.219, 2.118, 19.332], [5.549, 0.512, 19.945], [10.263, 7.023, 15.798], [3.073, 5.67, 23.106], [6.85, 9.169, 21.721], [3.072, 2.171, 23.115], [9.611, 3.922, 23.483], [6.288, 9.731, 17.304], [1.919, 0.42, 23.538], [0.38, 9.841, 14.699], [5.021, 10.089, 14.91], [8.635, 7.383, 18.404], [7.573, 1.091, 15.312], [9.61, 0.42, 23.484], [10.692, 7.418, 19.995], [2.995, 6.934, 19.68], [6.803, 3.601, 17.874], [7.168, 0.42, 23.535], [5.64, 3.813, 19.771], [4.361, 0.423, 23.483], [1.922, 3.924, 23.541], [0.488, 7.423, 22.008], [1.852, 4.05, 18.19], [2.838, 8.827, 19.734], [0.487, 3.92, 22.015], [5.754, 7.36, 19.909], [9.578, 5.673, 21.524], [9.615, 7.424, 23.477], [4.33, 5.668, 21.523], [3.072, 9.175, 23.105], [4.328, 2.175, 21.529], [5.735, 3.916, 22.014], [2.693, 7.856, 15.719], [6.852, 5.666, 21.724], [4.831, 5.299, 15.926], [8.06, 9.97, 19.111], [10.076, 10.18, 17.349], [0.656, 4.375, 15.712], [4.269, 8.961, 16.317], [1.402, 0.364, 13.312], [8.173, 1.998, 17.993], [5.548, 7.32, 16.161], [1.37, 9.039, 18.372], [5.375, 2.211, 17.688], [7.048, 9.631, 14.105], [3.913, 1.887, 15.404], [8.229, 8.908, 15.9], [5.71, 0.136, 11.802], [9.522, 3.081, 14.166], [6.415, 6.922, 11.96], [2.844, 2.355, 17.597], [4.981, 5.961, 13.893], [0.934, 8.695, 16.097], [2.61, -0.064, 16.428], [7.535, 2.765, 13.987], [6.279, 3.84, 15.787], [7.623, 7.09, 16.432], [10.886, 5.56, 17.863], [3.077, 5.183, 13.008], [3.391, 0.798, 13.086]]}, "notes_on_the_results": {"known_limit": "Where our DFT code holds a lanthanide's 4f shell in the core, it uses pslibrary's PAW files with an added f projector. That projector was set by agreement with VASP, so a repeat in VASP isn't wholly independent. "}, "run_times": ["melt and quench of 2 cells with the learned potential PET-MAD, 64 runs (167 atoms): 2,367 to 5,759 s each on 4 vCPUs (AMD EPYC, Intel Xeon).", "r²SCAN relaxation in our DFT code, 127 runs (167 atoms): 127 to 958 s each on 16 vCPUs (AMD EPYC, Intel Xeon).", "HSE06 single point in our DFT code, 4 runs (167 atoms): 510 to 1,216 s each on 16 vCPUs (AMD EPYC, Intel Xeon)."]}